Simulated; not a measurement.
{"material": "amorphous SiO₂/largely crystalline HfO₂ with an oxide layer of 50% Ho and 50% W", "family": "dipole layers between amorphous silica and largely crystalline hafnia", "design": {"dopant": "W", "codopant": "Ho", "share": 50}, "added_cations_1e14_per_cm2": {"Ho": 3.63, "W": 3.63}, "method": "Learned potentials made this structure. NEP89 quenched the two films, and PET-MAD relaxed them, and then, with every mass set to 25 u, melted the middle of the stack at 5000 K, held it at 3200 K for 4.5 ps, cooled it to 1400 K in 9 ps and then to 100 K, and relaxed it. r²SCAN in our DFT code at 500 eV (PAW, Γ point, dipole correction) then relaxed it for up to 12 steps, towards 0.12 eV/Å. Atoms tagged 0 stayed where the potentials put them, and those tagged 2 moved as one body. The undoped stacks' and crystalline oxides' values were calculated beforehand in our DFT code, with the same PAW files. A threshold shift is the vacuum step of a blank, which is the same stack with a layer of HfO₂, less this stack's. The learned potential is poor for open 4f shells, so it melted Y in place of Ho, and only the DFT relaxation tells the two apart. There Ho is trivalent, with its 4f electrons held in the core, so their levels are left out of the gap.", "check_against_measurements": "This method missed its check: for six elements, differences between mean shifts were 0.32 V off, where 0.25 was allowed and predicting no change gives 0.44. That supports a large change's direction, and not its size. The other quantities are unchecked. No measured shift was compared for Ho. No measured shift was compared for W.", "limits": "There is no silicon channel, gate metal or fixed charge, and the layer was put at the interface by hand. The potentials have no explicit long-range electrostatics. PET-MAD's energies favour large dipoles more than r²SCAN's do, so it probably exaggerates differences between layers. The slab's free faces can set its gap. The melt's height is fixed by an assumed volume for each oxide, which the added thickness mostly repeats.", "note": "This is one small glass. Its step scatters from glass to glass by 0.6 to 1.2 V, depending on the layer, so only the mean of many is a prediction. A state's shares are as our DFT code divides it among the atoms, and another division would give other shares.", "caution": "Some of these results are doubtful; see the notes after them.", "zero_of_the_shifts": "The blank only adds HfO₂ to HfO₂, which should shift nothing, yet its vacuum step lies 0.26 ± 0.05 V from that of the stack with no layer, for an unknown cause. So the zero of these shifts is unsure by about that much, and those from the blank were mostly more negative than the measured ones. This layer's mean shift is negative from the blank and positive from the stack with no layer, so the calculation doesn't show which way it moves a threshold.", "threshold_shift_of_all_cells_V": {"mean": -0.226, "standard_error": 0.082, "cells": 126, "mean_from_the_stack_with_no_layer": 0.037}, "r2SCAN": {"vacuum_step_hafnia_less_silica_eV": -2.36, "slab_gap_eV": 3.083, "highest_filled_state_shares": {"O": 0.95, "Si": 0.03, "Hf": 0.0, "W": 0.0, "Ho": 0.02}, "lowest_empty_state_shares": {"O": 0.38, "Si": 0.01, "Hf": 0.02, "W": 0.57, "Ho": 0.01}, "threshold_shift_V": 0.946, "largest_force_left_eV_per_angstrom": 0.237, "dopants": {"Ho": {"effective_coordination_number": 4.85, "oxygen_bond_angstrom": 2.208, "share_of_its_oxygens_on_Si": 0.22, "share_of_its_oxygens_on_Hf": 0.5}, "W": {"effective_coordination_number": 4.37, "oxygen_bond_angstrom": 1.829, "share_of_its_oxygens_on_Si": 0.21, "share_of_its_oxygens_on_Hf": 0.37}}, "Si_O_Si_bridges": 44, "oxygens_on_one_Si": 8, "O_O_bonds": 0}, "structure_from_the_learned_potentials": {"cell_angstrom": [10.5, 10.5, 30.0], "elements": "O O O O O Si Si O Si Si Si O Si Si O O O Si O Si Si O O Si Si Si O O O O O Si O O O O O O O O Si O O O Si O O O O O O O O Si O O O Si Si O Si Si Si O Si O Si O O O O O Hf O O O Hf O Hf O O O O O O O Hf O O O Hf Hf O O O O Hf O O O O O O Hf Hf O Hf O Hf O O Hf O O Hf Hf O O Hf O Hf O Hf O Hf O Hf O O Hf O Hf O O Hf O O O O O O O Hf Hf O O O W O O W O Ho O W O O O O O O O O Ho Ho W Ho O O O", "tags": "10101100000011110010110100110001001100111010000101011100101101001011011021122222121211221221222121211111111222211122211221121112221212122121121111111111111111111111111111", "positions_angstrom": [[9.742, 7.5, 10.688], [6.463, 9.793, 5.357], [6.842, 4.854, 12.761], [7.145, 3.904, 5.738], [4.53, 5.691, 12.007], [9.328, 0.826, 9.132], [5.062, 9.721, 6.195], [4.737, 3.018, 6.281], [2.286, 0.317, 6.275], [1.471, 7.931, 7.544], [6.609, 5.971, 8.63], [3.157, 4.156, 8.011], [2.178, 3.466, 14.369], [10.097, 6.104, 11.475], [1.239, 8.178, 9.128], [4.496, 3.246, 11.068], [5.326, 6.929, 8.256], [5.747, 4.28, 6.473], [2.06, 1.888, 14.751], [3.699, 2.698, 7.471], [0.294, 8.727, 10.353], [2.608, 4.985, 10.443], [3.79, 0.089, 5.639], [3.557, 4.443, 11.648], [8.681, 3.822, 6.306], [6.807, 9.943, 8.624], [9.93, 10.041, 9.893], [4.201, 8.653, 11.463], [4.597, 8.189, 6.085], [6.177, 4.528, 8.024], [0.676, 4.201, 8.65], [3.831, 2.047, 10.183], [8.748, 3.639, 7.926], [8.982, 10.395, 5.418], [3.229, 4.21, 15.391], [6.656, 5.745, 10.225], [1.889, 9.407, 6.986], [8.011, 6.479, 7.91], [9.68, 2.248, 9.856], [7.678, 0.726, 9.112], [2.129, 4.009, 9.258], [4.516, 2.015, 8.69], [5.604, 2.959, 14.743], [9.978, 0.842, 7.634], [9.97, 1.032, 6.018], [5.452, 10.163, 7.734], [8.366, 7.775, 5.595], [2.285, 2.5, 9.886], [2.732, 6.909, 7.292], [9.167, 5.903, 12.795], [0.962, 0.732, 5.411], [1.199, 9.089, 11.625], [3.788, 0.738, 11.102], [8.206, 4.947, 13.642], [9.45, 2.54, 5.659], [2.49, 1.681, 7.148], [6.488, 7.448, 12.1], [7.912, 9.303, 5.936], [5.884, 8.742, 11.37], [6.481, 8.984, 9.892], [9.066, 6.73, 6.65], [6.145, 5.895, 11.759], [4.341, 6.862, 6.946], [4.889, 5.607, 6.041], [4.244, 10.177, 12.227], [9.337, 5.275, 5.968], [9.726, 3.764, 9.255], [5.908, 10.127, 12.248], [0.046, 7.358, 6.98], [1.079, 6.265, 12.085], [9.591, 4.849, 10.471], [7.828, 9.237, 7.57], [9.567, 9.488, 23.103], [1.223, 4.357, 18.932], [3.957, 4.06, 18.944], [0.18, 0.739, 22.823], [6.899, 7.738, 24.194], [5.747, 2.488, 24.633], [4.308, 2.486, 23.114], [2.939, 9.48, 24.576], [4.07, 9.461, 20.994], [0.495, 5.989, 24.639], [9.608, 0.942, 14.909], [5.748, 5.992, 24.633], [9.234, 4.161, 18.844], [9.462, 0.754, 18.916], [6.9, 4.239, 24.199], [2.938, 5.983, 24.587], [3.851, 7.908, 19.004], [0.181, 4.237, 22.826], [9.564, 2.489, 23.106], [2.622, 7.721, 20.544], [2.902, 0.737, 22.628], [5.428, 4.236, 22.817], [2.939, 2.479, 24.592], [2.693, 3.861, 12.893], [9.566, 5.989, 23.102], [6.806, 2.347, 20.43], [0.496, 2.486, 24.643], [1.554, 9.572, 20.686], [9.344, 2.476, 20.866], [4.31, 0.674, 19.128], [6.786, 9.565, 20.801], [5.211, 2.485, 19.189], [0.061, 6.033, 19.252], [6.654, 4.679, 19.217], [0.177, 9.509, 19.214], [5.429, 7.735, 22.808], [4.31, 5.985, 23.113], [2.905, 7.724, 22.627], [8.186, 2.492, 24.571], [8.008, 7.915, 20.524], [6.889, 0.172, 18.553], [3.976, 5.961, 20.893], [1.648, 7.734, 24.212], [1.646, 4.234, 24.219], [8.155, 4.238, 22.614], [5.268, 8.715, 17.102], [2.084, 1.124, 16.625], [8.155, 0.743, 22.614], [6.896, 0.739, 24.196], [1.54, 2.44, 20.598], [2.786, 0.731, 20.505], [8.187, 9.489, 24.564], [2.625, 4.261, 20.51], [4.044, 2.498, 20.989], [7.998, 0.666, 20.361], [2.903, 4.226, 22.635], [0.496, 9.486, 24.64], [4.312, 9.485, 23.105], [8.448, 2.813, 16.397], [1.648, 0.734, 24.214], [2.942, 9.857, 16.257], [0.183, 7.739, 22.818], [8.03, 4.069, 20.495], [5.748, 9.488, 24.626], [8.187, 5.992, 24.566], [1.225, 7.669, 19.006], [8.157, 7.736, 22.611], [9.355, 9.564, 20.944], [6.473, 7.493, 19.365], [5.426, 0.738, 22.812], [0.183, 2.512, 19.078], [5.363, 9.32, 19.274], [5.83, 10.409, 15.188], [9.042, 5.976, 20.818], [3.648, 2.204, 16.981], [4.814, 3.507, 16.146], [1.398, 5.97, 20.834], [4.152, 7.714, 14.684], [9.818, 2.639, 15.216], [0.347, 9.365, 17.102], [2.21, 7.856, 12.942], [0.646, 3.934, 14.68], [9.983, 8.033, 16.242], [8.809, 3.392, 13.828], [0.414, 2.368, 16.914], [3.502, 9.996, 13.619], [5.528, 5.112, 16.705], [9.871, 6.381, 17.111], [0.42, 7.879, 14.768], [1.562, 0.775, 18.684], [9.265, 7.963, 19.006], [4.951, 6.044, 18.769], [7.451, 0.536, 16.482], [4.49, 9.215, 15.551], [7.825, 4.825, 17.123], [6.092, 2.594, 17.34], [8.012, 5.462, 15.139], [8.425, 8.843, 16.001]]}, "structure_after_r2SCAN": {"cell_angstrom": [10.5, 10.5, 30.0], "elements": "O O O O O Si Si O Si Si Si O Si Si O O O Si O Si Si O O Si Si Si O O O O O Si O O O O O O O O Si O O O Si O O O O O O O O Si O O O Si Si O Si Si Si O Si O Si O O O O O Hf O O O Hf O Hf O O O O O O O Hf O O O Hf Hf O O O O Hf O O O O O O Hf Hf O Hf O Hf O O Hf O O Hf Hf O O Hf O Hf O Hf O Hf O Hf O O Hf O Hf O O Hf O O O O O O O Hf Hf O O O W O O W O Ho O W O O O O O O O O Ho Ho W Ho O O O", "tags": "10101100000011110010110100110001001100111010000101011100101101001011011021122222121211221221222121211111111222211122211221121112221212122121121111111111111111111111111111", "positions_angstrom": [[9.722, 7.564, 10.662], [6.463, 9.793, 5.357], [6.805, 4.918, 12.742], [7.145, 3.904, 5.738], [4.517, 5.849, 11.968], [9.31, 0.853, 9.121], [5.062, 9.721, 6.195], [4.737, 3.018, 6.281], [2.286, 0.317, 6.275], [1.471, 7.931, 7.544], [6.609, 5.971, 8.63], [3.157, 4.156, 8.011], [1.972, 3.775, 14.225], [10.075, 6.158, 11.414], [1.236, 8.18, 9.121], [4.516, 3.386, 11.037], [5.326, 6.929, 8.256], [5.747, 4.28, 6.473], [1.839, 2.17, 14.535], [3.699, 2.698, 7.471], [0.284, 8.77, 10.31], [2.646, 5.127, 10.348], [3.79, 0.089, 5.639], [3.562, 4.592, 11.577], [8.681, 3.822, 6.306], [6.807, 9.943, 8.624], [9.912, 10.073, 9.883], [4.242, 8.775, 11.515], [4.597, 8.189, 6.085], [6.177, 4.528, 8.024], [0.676, 4.201, 8.65], [3.86, 2.165, 10.174], [8.748, 3.639, 7.926], [8.982, 10.395, 5.418], [2.869, 4.597, 15.339], [6.657, 5.789, 10.227], [1.889, 9.407, 6.986], [8.011, 6.479, 7.91], [9.672, 2.268, 9.854], [7.66, 0.739, 9.111], [2.13, 4.077, 9.244], [4.516, 2.015, 8.69], [5.129, 3.342, 14.475], [9.978, 0.842, 7.634], [9.97, 1.032, 6.018], [5.452, 10.163, 7.734], [8.366, 7.775, 5.595], [2.304, 2.603, 9.94], [2.732, 6.909, 7.292], [9.14, 5.96, 12.722], [0.962, 0.732, 5.411], [1.242, 9.153, 11.539], [3.845, 0.85, 11.065], [8.223, 4.931, 13.533], [9.45, 2.54, 5.659], [2.49, 1.681, 7.148], [6.522, 7.52, 12.109], [7.912, 9.303, 5.936], [5.935, 8.796, 11.351], [6.488, 8.949, 9.858], [9.066, 6.73, 6.65], [6.148, 5.98, 11.75], [4.341, 6.862, 6.946], [4.889, 5.607, 6.041], [4.371, 10.34, 12.163], [9.337, 5.275, 5.968], [9.723, 3.776, 9.245], [6.018, 10.235, 12.118], [0.046, 7.358, 6.98], [1.07, 6.323, 12.002], [9.582, 4.896, 10.427], [7.828, 9.237, 7.57], [9.661, 9.794, 22.778], [1.256, 4.641, 18.602], [4.014, 4.311, 18.614], [0.274, 1.045, 22.498], [6.993, 8.044, 23.869], [5.841, 2.794, 24.308], [4.402, 2.792, 22.788], [3.033, 9.786, 24.25], [4.172, 9.742, 20.678], [0.589, 6.295, 24.314], [9.862, 0.956, 14.532], [5.842, 6.298, 24.308], [9.222, 4.385, 18.442], [9.522, 1.022, 18.637], [6.994, 4.545, 23.874], [3.032, 6.289, 24.262], [3.994, 8.224, 18.621], [0.275, 4.543, 22.501], [9.659, 2.795, 22.78], [2.766, 8.043, 20.192], [2.996, 1.043, 22.303], [5.522, 4.542, 22.492], [3.033, 2.785, 24.267], [2.653, 4.08, 12.803], [9.66, 6.295, 22.777], [6.922, 2.683, 20.286], [0.59, 2.792, 24.318], [1.658, 9.878, 20.409], [9.46, 2.807, 20.555], [4.348, 0.986, 18.843], [6.918, 9.85, 20.473], [5.374, 2.743, 18.98], [0.185, 6.37, 18.853], [6.654, 4.865, 18.976], [0.278, 9.832, 18.942], [5.523, 8.041, 22.482], [4.404, 6.291, 22.787], [2.999, 8.03, 22.302], [8.28, 2.798, 24.246], [8.127, 8.2, 20.172], [6.879, 0.783, 18.418], [4.088, 6.27, 20.563], [1.742, 8.04, 23.887], [1.74, 4.54, 23.894], [8.249, 4.544, 22.289], [5.711, 9.475, 16.862], [1.971, 1.224, 16.334], [8.249, 1.049, 22.289], [6.99, 1.045, 23.871], [1.628, 2.756, 20.277], [2.846, 1.053, 20.189], [8.281, 9.795, 24.238], [2.706, 4.552, 20.158], [4.133, 2.81, 20.685], [8.095, 0.996, 20.096], [2.997, 4.532, 22.31], [0.591, 9.792, 24.315], [4.406, 9.791, 22.78], [8.357, 2.562, 16.067], [1.742, 1.04, 23.889], [3.145, 10.101, 16.117], [0.277, 8.045, 22.493], [8.143, 4.382, 20.181], [5.842, 9.794, 24.301], [8.281, 6.298, 24.241], [1.336, 8.032, 18.71], [8.252, 8.042, 22.286], [9.466, 9.842, 20.637], [6.573, 7.788, 19.056], [5.52, 1.044, 22.486], [0.23, 2.812, 18.754], [5.47, 9.672, 18.985], [6.033, 10.823, 14.77], [9.165, 6.276, 20.454], [3.464, 2.415, 16.681], [4.498, 3.844, 15.967], [1.521, 6.291, 20.441], [4.589, 8.073, 14.594], [9.818, 2.64, 14.93], [0.529, 9.805, 16.762], [2.269, 7.878, 12.716], [0.424, 4.184, 14.441], [10.283, 8.391, 15.883], [8.748, 3.347, 13.561], [0.348, 2.563, 16.663], [3.68, 10.341, 13.594], [5.393, 5.406, 16.454], [10.424, 6.814, 16.748], [0.727, 8.252, 14.407], [1.597, 1.055, 18.423], [9.353, 8.297, 18.622], [5.065, 6.322, 18.501], [7.493, 0.414, 16.3], [4.697, 9.675, 15.268], [7.547, 4.486, 16.852], [5.939, 2.965, 17.033], [8.118, 5.357, 15.066], [8.616, 8.98, 15.685]]}, "notes_on_the_results": {"known_limit": "Where our DFT code holds a lanthanide's 4f shell in the core, it uses pslibrary's PAW files with an added f projector. That projector was set by agreement with VASP, so a repeat in VASP isn't wholly independent. "}, "run_times": ["melt and quench of 2 cells with the learned potential PET-MAD, 64 runs (170 atoms): 2,266 to 6,085 s each on 4 vCPUs (AMD EPYC, Intel Xeon).", "r²SCAN relaxation in our DFT code, 127 runs (170 atoms): 151 to 2,371 s each on 16 vCPUs (AMD EPYC, Intel Xeon).", "HSE06 single point in our DFT code, 4 runs (170 atoms): 523 to 592 s each on 16 vCPUs (AMD EPYC)."]}